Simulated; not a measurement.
{"formula": "ZrNiIrIn", "space_group": "F-43m", "property": "magnetic ground state among collinear orders", "method": {"name": "r²SCAN", "program": "dft", "known_error": "On metals of V to Ni other than oxides and halides in our tests, it told rightly whether a magnet has a net moment or is an antiferromagnet in 82 of 96, made strong magnets' net moments 14% too large on average, and gave moments to 13 of 22 that have no magnetic order. Its competing phases and elements may have used any of our builds. Put on one zero, their energies agreed within 0.13 meV per atom in nine of ten, but about one magnetic run in fifty ended in another state."}, "notes": ["The moments are spins alone, and a site's is that within a sphere whose radius is about 0.4 of its atom's shortest bond.", "The values with spin–orbit coupling rest on a further run, with no atom moved and the spins started along c. All the others leave it out.", "Plain r²SCAN's moments in the antiferromagnetic metals that we tested were about right where the measured ones are large, but 1 to 2 μB too high where those are about 2 μB or less. Plain r²SCAN also gives moments, small or large, to many metals that have no magnetic order."], "caution": "Some of these results are doubtful; see the notes after them.", "values": {"magnetic_order": "antiferromagnetic", "kind_of_order_is_decided_in_this_method": true, "net_moment_μB_per_formula_unit": 0.0, "site_moments_μB": {"Ni": [0.67, -0.67]}, "with_spin_orbit": {"sizes_of_spin_moments_μB": {"Ni": 0.67}}, "without_it_on_the_same_k_points": {"sizes_of_spin_moments_μB": {"Ni": 0.66}}, "list_of_orders": [{"order": "the ground state's order (spins opposed in half of the Ni–Ni pairs at 4.54 Å)", "energy_meV_per_magnetic_atom": -49}, {"order": "no moments", "energy_meV_per_magnetic_atom": 0}]}, "structure": {"cell": {"a": 6.417}, "sites": [["Zr", "4a", 0, 0, 0], ["Ni", "4c", 0.25, 0.25, 0.25], ["Ir", "4d", 0.75, 0.75, 0.75], ["In", "4b", 0.5, 0.5, 0.5]], "relaxed_in": "r²SCAN", "starting_structure": "a calculated one from the Alexandria database"}, "ground_state": {"method": "r²SCAN", "program": "dft", "energy_above_hull_meV_per_atom": 29}, "notes_on_the_results": {"notes": ["By their coarse meshes of k-points, the list's energies can be several meV off.", "Spins are opposed in half of the Ni–Ni pairs at 4.54 Å and in all at 6.42 Å. The spins form alternating (111) layers, 3.7 Å apart. Only some starts reach its moments, and DFT often gives such a metal moments that the real one lacks, so this one's may not be real.", "This is the lowest state found from six collinear starts. The list's distances and energies, per Ni, are from rougher runs with fewer k-points, on the structure relaxed from parallel spins. With the full k-points, and relaxed only where that promised a gain, this state lies 49 meV per Ni below the state without moments. Relaxing this order promised next to no gain, so its structure is the one to which the parallel start relaxed.", "Spin–orbit coupling takes the ground state's density of states at the Fermi level from 0.16 to 0.20 per eV per atom."]}}